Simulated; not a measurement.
{"formula": "Cu13As2", "space_group": "P-1", "property": "Bader charges", "method": {"name": "r²SCAN, with Bader's analysis of the density", "program": "our DFT code", "known_error": "In our tests on over 100 crystals, our DFT code's and VASP's mean charges of an element differed by 0.01 e in the median, and by about 0.3 e at most, in perchlorates, where our DFT code's match a calculation with all the electrons."}, "notes": ["Sites are numbered by element in the order of the structure's list, and are given only where an element's atoms differ by 0.05 e or more.", "A Bader charge is not an oxidation state: in a salt it's usually smaller, and in an alloy it also counts how the atoms share the space.", "Our own script averages the atoms' charges, and gives any maximum of the density on a bond between two like atoms of a non-metal or metalloid to those atoms.", "Electrons between the atoms, as in an electride, count as an atom's unless the density has a maximum there."], "values": {"mean_charges_e": {"Cu": 0.06, "As": -0.39}, "charges_of_unlike_sites_e": {"Cu1": 0.0, "Cu2": 0.07, "Cu3": 0.06, "Cu4": 0.01, "Cu5": 0.11, "Cu6": 0.1, "Cu7": 0.04}, "mean_basin_volumes_Å3": {"Cu": 11.6, "As": 16.6}}, "structure": {"cell": {"a": 4.409, "b": 5.836, "c": 7.817, "alpha": 71.61, "beta": 74.37, "gamma": 82.21}, "sites": [["Cu", "1a", 0, 0, 0], ["Cu", "2i", 0.0525, 0.4055, 0.7466], ["Cu", "2i", 0.2127, 0.1978, 0.1939], ["Cu", "2i", 0.2628, 0.602, 0.9362], ["Cu", "2i", 0.3168, 0.0024, 0.671], ["Cu", "2i", 0.419, 0.3934, 0.3881], ["Cu", "2i", 0.4809, 0.7974, 0.1241], ["As", "2i", 0.1628, 0.7789, 0.4488]], "relaxed_in": "r²SCAN", "starting_structure": "a calculated one from the Alexandria database"}, "ground_state": {"method": "r²SCAN", "program": "our DFT code", "energy_above_hull_meV_per_atom": 48, "magnetic_order": "none"}, "run_times": {"this_property": ["Our DFT code, r²SCAN single point with Bader charges (15 atoms, 528 k-points): 46 s on 16 vCPUs (AMD EPYC)."]}}